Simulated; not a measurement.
{"step": "SiFI* → SiI* + F*", "face": "HfSi(210)", "about": "Part of a network of reactions for the thermal atomic layer deposition of HfSi on itself. The slab was cut from the crystal at rev-vdW-DF2's lattice (a = 6.878, b = 3.778, c = 5.234 Å), and is 6.0 Å thick, with its lowest 42% of atoms held and Si outermost. In rev-vdW-DF2 it had the lowest surface energy of 39 endings of 9 low-index faces that aren't polar, each in its smallest cell, at chemical potentials midway between those of the film's equilibria with its two neighbouring solids. In rev-vdW-DF2's tests of this slab with Cl, CO and an adatom, a finer k-mesh than the energies' moved an energy of adsorption by up to 0.004 eV (0.2%), a wider cell (where the site was the same) by 0.009 eV (0.5%), and more held layers by 0.07 eV (4.1%), where the percentages are of those energies' mean size.", "method": "Plane-wave PAW DFT in our DFT code. rev-vdW-DF2 made the structures and vibrations, from starts that learned potentials proposed, and r²SCAN+rVV10, optB88-vdW and RPBE are single points on those structures. optB88-vdW is close kin to rev-vdW-DF2, so their agreement shows little, and RPBE has no dispersion, so it binds large fragments too weakly. A star marks what is adsorbed. Each fragment is alone in its cell on a clean face, where a film that grows is crowded and rough. Energies are electronic, with no zero-point energy unless they say so. The slab is Hf24Si24, with its lowest 20 atoms held, in a cell of 1.07 nm² by 22.5 Å, with a dipole correction. Its k-mesh is 2×2 shifted for structures and 3×3 for energies, which are extrapolated from a Gaussian smearing of 0.2 eV. Each energy had a search for lower electronic states. rev-vdW-DF2's also tested for a magnet, and the other methods have spin only where it found one. Wavenumbers are with the slab held still, so by the reduced mass the stretch of a bond to one of its atoms is too low, by up to about half where that atom is much the lighter. Reactants and products are each at their lowest found, and apart, from runs that aren't among those timed here. Atoms count as bonded within 1.22 times the sum of their covalent radii plus 0.1 Å, and hollows of different stacking aren't told apart.", "search": "The learned potential PET-MAD began 18 scans and 40 guesses with the bonds half made, and refined the lowest, which it also tried at 24 other places. Another learned potential climbed from 32 copies of the lowest tops. DFT tried 4 of the lowest paths, and a lower one may exist. Moves between sites and conformers are taken to be faster than the step. One calculator jumped between all these structures, which is the likely cause of any warning on its trajectory's energy.", "known_errors": ["Against 15 barriers of small molecules on Ru, Rh, Ir and NiAl, derived from measurements (three are those of functionals that match molecular beams, one of them RPBE), the mean absolute error was 0.41 eV (46% of the mean size) in rev-vdW-DF2, 0.50 (55%) in r²SCAN+rVV10, 0.35 (39%) in optB88-vdW and 0.16 (18%) in RPBE. On average rev-vdW-DF2 put the 7 from the gas 0.56 eV (77%) too low, the 5 splittings on the surface 0.29 eV (31%) too low and the 3 recombinations 0.28 eV (22%) too high. In rev-vdW-DF2, 29 differences between them of over 0.2 eV (0.87 on average) were 58% off, and 86% had the right sign. So rev-vdW-DF2 missed our pass mark (0.2 eV and 25%, with differences under 50% off and 85% right in sign). RPBE met it. Trends between faces are barely tested. No measured case had a halogen, a precursor or a large ligand, or was on Mo or a silicide.", "A random 162 steps were searched again on PET-MAD alone, about three times as hard and from another seed. In rev-vdW-DF2 its top was over 0.1 eV lower (about 14% of a typical barrier) in 24, and that much higher in 11. Only 10 of the lower ones were converged saddles that lead to the products, and those were at most 0.5 eV lower.", "As a test of the program alone, VASP made r²SCAN+rVV10 single points on the same structures for 1099 steps of smaller fragments without spin. Its barriers differed from our DFT code's by a mean 0.004 eV (0.6% of their mean size), and by at most 0.03."], "outcome": "The top is a saddle that was converged on DFT's forces, with a negative curvature along its mode. DFT relaxations from its two sides gave the structures before and after it. Those could stop at 0.05 eV/Å, so either may be a shelf and no true minimum.", "top_above_the_reactants_eV": {"rev-vdW-DF2": 0.27, "r²SCAN+rVV10": 0.46, "optB88-vdW": 0.25, "RPBE": 0.45, "range": "0.21 eV, 59% of their mean size (0.21 eV without RPBE)"}, "reaction_energy_eV": {"rev-vdW-DF2": -0.3, "r²SCAN+rVV10": -0.2, "optB88-vdW": -0.35, "RPBE": -0.28, "range": "0.15 eV, 53% of their mean size (0.15 eV without RPBE)", "signs": "agree"}, "rates": {"about": "By transition-state theory, at kT/h over the highest in free energy of the top and the two sides, with no tunnelling, diffusion or count of equivalent paths. Where two fragments meet, a constant is per site, and is to be multiplied by both coverages. The adsorbate's atoms vibrate harmonically on a rigid slab, with imaginary modes and those under 50 cm⁻¹ raised to that, which understates the entropy of what is loosely bound.", "°C": [200, 300, 400], "forward": {"rev-vdW-DF2_zero_point_change_to_the_top_eV": -0.03, "rev-vdW-DF2_prefactor_over_the_top_at_300_°C_per_s": "5.1e+12", "log10_rate_constant_per_s": {"rev-vdW-DF2": [10.2, 10.6, 11.0], "r²SCAN+rVV10": [8.1, 8.9, 9.5], "optB88-vdW": [10.3, 10.8, 11.1], "RPBE": [8.2, 9.0, 9.6], "range": [2.2, 1.9, 1.6], "range_without_RPBE": [2.2, 1.9, 1.6]}}, "backward": {"rev-vdW-DF2_zero_point_change_to_the_top_eV": -0.02, "rev-vdW-DF2_prefactor_over_the_top_at_300_°C_per_s": "4.8e+12", "log10_rate_constant_per_s": {"rev-vdW-DF2": [6.8, 7.8, 8.6], "r²SCAN+rVV10": [5.8, 7.0, 7.9], "optB88-vdW": [6.4, 7.6, 8.3], "RPBE": [5.1, 6.4, 7.4], "range": [1.7, 1.4, 1.2], "range_without_RPBE": [1.0, 0.8, 0.7]}}}, "in_rev-vdW-DF2": {"apart": {"SiFI*": "Si to 2 Hf and 1 Si; I to 1 Hf", "F*": "F to 1 Hf", "SiI*": "Si to 2 Hf and 1 Si; I to 1 Hf"}, "along_the_path": {"before": {"eV_against_the_top_on_the_structures_mesh": -0.23, "parting_F1–Si2_Å": 1.73, "bonded": "F to 1 Hf; Si to 2 Hf and 1 Si; I to 1 Hf"}, "top": {"eV_against_the_top_on_the_structures_mesh": 0.0, "parting_F1–Si2_Å": 2.32, "bonded": "F to 1 Hf; Si to 3 Hf; I to 1 Hf"}, "after": {"eV_against_the_top_on_the_structures_mesh": -0.57, "parting_F1–Si2_Å": 4.46, "bonded": "F to 1 Hf; Si to 2 Hf and 1 Si; I to 1 Hf"}}, "at_the_top": {"bonds_to_the_slab_Å": {"F1–Hf(s)": [2.03], "Si2–Hf(s)": [2.59, 3.3, 3.32], "I3–Hf(s)": [2.96]}, "own_bonds_Å": {"Si2–I3": 2.63}, "bader_charge_e": -0.88, "bader_charges_e": {"F1": -0.75, "Si2": 0.29, "I3": -0.41}, "work_function_eV": {"clean": 4.4, "with_it": 4.54}, "d_band_centre_of_the_bonded_atoms_when_clean_eV": 1.4, "largest_move_of_a_slab_atom_Å": 0.29, "wavenumbers_cm-1": "162i 31 59 87 115 139 163 298 429", "structure_Å": "F1 0.00 0.00 1.79; Si2 0.05 2.31 1.54; I3 -2.25 3.15 2.52; Hf(s) 0.24 -0.52 -0.16; Hf(s) 0.88 2.72 -0.88; Hf(s) -2.11 4.05 -0.29"}}, "run_times": ["a search for a fragment's poses with the learned potential PET-MAD (51 atoms): 226 s on 16 vCPUs (Intel Xeon).", "a search for a step's saddles with the learned potential PET-MAD (51 atoms): 739 s on 16 vCPUs (AMD EPYC).", "rev-vdW-DF2 search for a saddle and its ends in our DFT code, with the learned potential PET-MAD choosing the steps, 2 runs (51 atoms): 286 to 645 s each on 16 vCPUs (AMD EPYC).", "rev-vdW-DF2 relaxation of a slab in our DFT code (48 atoms): 69 s on 16 vCPUs (Intel Xeon).", "rev-vdW-DF2 single point on a slab in our DFT code, with a search for lower electronic states, 3 runs (48 to 51 atoms): 25 to 316 s each on 16 vCPUs (Intel Xeon).", "r²SCAN+rVV10 single point on a slab in our DFT code, with a search for lower electronic states, 2 runs (48 to 51 atoms): 90 to 130 s each on 16 vCPUs (AMD EPYC, Intel Xeon).", "optB88-vdW single point on a slab in our DFT code, with a search for lower electronic states, 2 runs (48 to 51 atoms): 35 to 50 s each on 16 vCPUs (AMD EPYC).", "RPBE single point on a slab in our DFT code, with a search for lower electronic states, 2 runs (48 to 51 atoms): 24 to 65 s each on 16 vCPUs (AMD EPYC).", "searches for saddles and their ends with a learned potential, and not DFT (51 atoms): 15 s on one shared H100.", "rev-vdW-DF2 force constants of an adsorbate by finite differences in our DFT code (51 atoms): 256 s on 16 vCPUs (AMD EPYC)."]}